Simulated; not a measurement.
{"formula": "Rb3YAc2Se6", "space_group": "C2/m", "property": "electric field gradients and quadrupole couplings", "method": {"name": "r²SCAN+rVV10", "program": "dft", "known_error": "In our tests on 74 crystals, 83 quadrupole couplings of various elements lay typically 10% from the measured ones, and within 25% four times in five, though small ones can be far off."}, "notes": ["The gradients are for atoms at rest. Vzz is the tensor's principal value of largest size. A coupling is the size of eQVzz/h, for the isotope's tabulated quadrupole moment Q (Stone, IAEA, INDC(NDS)-0833, 2021). A site's number counts its element's sites in the structure's order.", "We haven't compared a gradient at Ac with measurement, so the known error doesn't cover it.", "The values leave out spin–orbit coupling.", "The remaining notes are on the crystal's structure and ground state.", "The gap in r²SCAN+rVV10 is typically 20 to 30% too narrow, by our tests.", "With spin–orbit coupling a gap in r²SCAN+rVV10 is usually too narrow, so it needn't be nearer the real one than the gap without."], "structure": {"cell": {"a": 7.717, "b": 13.367, "c": 8.317, "beta": 108.09}, "sites": [["Rb", "2a", 0, 0, 0], ["Rb", "4g", 0, 0.3305, 0], ["Y", "2d", 0, 0.5, 0.5], ["Ac", "4h", 0, 0.1665, 0.5], ["Se", "4i", 0.2546, 0, 0.7064], ["Se", "8j", 0.2261, 0.3427, 0.706]], "relaxed_in": "r²SCAN+rVV10", "starting_structure": "a calculated one from the Alexandria database"}, "values": {"sites": {"Rb1": {"Vzz_1e21_V_per_m2": -4.3, "asymmetry": 0.24, "Vzz_axis": "at 40° to its shortest bond (to Se)", "isotope": "87Rb", "quadrupole_coupling_size_MHz": 13.9, "highest_NQR_line_MHz": 7.01}, "Rb2": {"Vzz_1e21_V_per_m2": -3.76, "asymmetry": 0.02, "Vzz_axis": "at 37° to its shortest bond (to Se)", "isotope": "87Rb", "quadrupole_coupling_size_MHz": 12.1, "highest_NQR_line_MHz": 6.07}, "Y": {"Vzz_1e21_V_per_m2": 0.82, "asymmetry": 0.03}, "Ac": {"Vzz_1e21_V_per_m2": 12.4, "asymmetry": 0.0}, "Se1": {"Vzz_1e21_V_per_m2": 3.38, "asymmetry": 0.06}, "Se2": {"Vzz_1e21_V_per_m2": 3.33, "asymmetry": 0.09}}}, "ground_state": {"method": "r²SCAN+rVV10", "program": "dft", "energy_above_hull_meV_per_atom": 14, "magnetic_order": "none"}, "run_times": {"this_property": ["r²SCAN+rVV10 single point with electric field gradients (12 atoms, 100 k-points): 31 s on 16 vCPUs (Intel Xeon)."]}}